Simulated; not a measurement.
{"formula": "Sc8Fe2Al", "space_group": "C2/m", "property": "plasma frequency and Fermi velocity", "method": {"name": "r²SCAN", "program": "The DFT code and BoltzTraP2 26.3.1", "known_error": "In our tests on 28 metals, its plasma frequencies missed the measured ones by 13% in the median and were mostly too high, most of all in the magnets Fe and FeSn, at 1.7 and 2.6 times the measured."}, "notes": ["BoltzTraP2 interpolated the bands from 923 irreducible k-points. The sums over the Fermi surface are at 300 K, without spin–orbit coupling. The plasma frequency is Drude's, unscreened. All electrons are taken to have one mean free path λ, which isn't calculated. Correlations that make electrons heavier are left out.", "These are the figures of the magnetic order that is given, and can change much with that order.", "The remaining notes are on the crystal's structure and ground state.", "r²SCAN puts the magnetic metals Cr, Fe and Co too low in energy beside many of their compounds, so one that has been made can seem unstable, most of all where that element is among its competing phases.", "r²SCAN can give a metal moments that are too large, or that the real one lacks, and can choose the wrong order."], "structure": {"cell": {"a": 8.212, "b": 12.285, "c": 4.854, "beta": 105.11}, "sites": [["Sc", "4g", 0, 0.2431, 0], ["Sc", "4i", 0.3812, 0, 0.1937], ["Sc", "8j", 0.1963, 0.1334, 0.5837], ["Fe", "4h", 0, 0.3163, 0.5], ["Al", "2a", 0, 0, 0]], "relaxed_in": "r²SCAN", "starting_structure": "a calculated one from the Alexandria database"}, "values": {"plasma_frequency_eV": 1.36, "rms_fermi_velocity_1e5_m_per_s": 1.57, "resistivity_times_mean_free_path_1e-16_ohm_m2": 45.2, "lowest_plasma_frequency_eV": 1.31, "highest_plasma_frequency_eV": 1.46, "resistivity_times_mean_free_path_along_best_axis_1e-16_ohm_m2": 42.8, "resistivity_times_mean_free_path_along_worst_axis_1e-16_ohm_m2": 48.6}, "ground_state": {"method": "r²SCAN", "program": "dft", "energy_above_hull_meV_per_atom": 145, "magnetic_order": "antiferromagnetic"}, "notes_on_the_results": {"notes": ["The plasma frequency is 1.46 eV at 2° from a and 1.31 across that direction, with a root mean square of 1.36. On their own k-mesh, these sums have 0.62 states per eV and atom at the Fermi level.", "The resistivity times λ is 42.8 × 10⁻¹⁶ Ω m² at 6° from the normal to the bc plane, 44.7 along b and 48.6 at 6° from c, with a harmonic mean of 45.2."]}, "run_times": {"this_property": ["r²SCAN single point with band energies, 9 runs (22 atoms, 192 k-points, spin-polarised): from 90 s (bands at 53 k-points) to 4.2 min (bands at 320 k-points) on 16 vCPUs, summing to 28 min.", "BoltzTraP2, band interpolation and Boltzmann transport, 4 runs (22 atoms, 26 bands): from 5 s (53 irreducible k-points) to 7 s (923 irreducible k-points) on 4 vCPUs (AMD EPYC), summing to 22 s.", "Together these used 7.5 vCPU-hours."]}}